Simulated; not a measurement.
{"series": "Ti on In in InGaZnO₄", "what_changes": "the dopant's concentration, and with it the shape of its ordered array", "about": "These values are gathered from the members' own records, and the series may have further members that aren't given here. A pair of members is compared in the methods that have both. The methods disagree on it if two put it in opposite orders, each by more than any stated margin, and it's otherwise too close to tell if one is within that margin. Signs are counted likewise. A percentage is null where the mean size is within the margin. Agreement between methods doesn't show that they're right.", "quantities": [{"quantity": "free electrons for each dopant, with holes negative", "methods_and_checks": ["Plane-wave PAW calculations in VASP 6.6.1 (our patched build) of ordered supercells with the undoped lattice, on r²SCAN's structures (with rVV10 in a layered host), with no spin–orbit coupling. Our own script unfolds their bands onto the host's."], "members": [{"member": "4% of the In sites (4.9×10²⁰ cm⁻³)", "note": "In TASK its own states pin the Fermi level, so its carriers are a rough estimate, which is very sensitive to its bonds and the k-mesh. In LAK it mixes so much with the band that its mass is rough.", "r²SCAN": 1.0, "TASK": 0.84, "LAK": 1.0}, {"member": "6.25% of the In sites (7.7×10²⁰ cm⁻³)", "note": "In TASK its own states pin the Fermi level, so its carriers are a rough estimate, which is very sensitive to its bonds and the k-mesh. In LAK its free carriers couldn't be counted reliably.", "r²SCAN": 1.0, "TASK": 0.71}, {"member": "11.1% of the In sites (1.4×10²¹ cm⁻³)", "note": "In HSE06, r²SCAN, TASK and LAK it has a moment. In TASK its own states pin the Fermi level, so its carriers are a rough estimate, which is very sensitive to its bonds and the k-mesh. In r²SCAN and LAK its carriers are neither clearly free nor clearly bound. In HSE06 a band edge isn't well defined.", "HSE06": 0.0, "TASK": 0.24}, {"member": "25% of the In sites (3.1×10²¹ cm⁻³)", "note": "In HSE06, r²SCAN, TASK and LAK it has a moment. In r²SCAN, TASK and LAK its own states pin the Fermi level, so its carriers are a rough estimate, which is very sensitive to its bonds and the k-mesh. In HSE06 other states lie between the host's edges, so the cell's own gap is narrower.", "HSE06": 0.0, "r²SCAN": 0.17, "TASK": 0.06, "LAK": 0.12}], "agreement": {"margin": 0.15, "all methods": {"on_each_member's_sign": {"agree": 2, "disagree": 0, "too_close_to_tell": 2}, "on_each_pair's_order": {"agree": 2, "disagree": 0, "too_close_to_tell": 2}}, "r²SCAN against TASK": {"on_each_member's_sign": {"agree": 2, "disagree": 0, "too_close_to_tell": 1}, "on_each_pair's_order": {"agree": 2, "disagree": 0, "too_close_to_tell": 1}, "mean_difference": 0.187, "mean_absolute_difference_as_percent_of_the_mean_size": 34.8, "mean_absolute_difference_in_changes_between_members_as_percent_of_their_mean_size": 23.1}, "LAK against TASK": {"on_each_member's_sign": {"agree": 1, "disagree": 0, "too_close_to_tell": 1}, "on_each_pair's_order": {"agree": 1, "disagree": 0}, "mean_difference": 0.11, "mean_absolute_difference_as_percent_of_the_mean_size": 24.4, "mean_absolute_difference_in_changes_between_members_as_percent_of_their_mean_size": 12.8}, "HSE06 against TASK": {"on_each_member's_sign": {"agree": 0, "disagree": 0, "too_close_to_tell": 2}, "on_each_pair's_order": {"agree": 0, "disagree": 0, "too_close_to_tell": 1}, "mean_difference": -0.15, "mean_absolute_difference_as_percent_of_the_mean_size": null, "mean_absolute_difference_in_changes_between_members_as_percent_of_their_mean_size": 100.0}}}, {"quantity": "the gap between the cell's own filled and empty bands, at the undoped lattice, in eV", "methods_and_checks": ["Plane-wave PAW calculations in VASP 6.6.1 (our patched build) of ordered supercells with the undoped lattice, on r²SCAN's structures (with rVV10 in a layered host), with no spin–orbit coupling. Our own script unfolds their bands onto the host's. It's over the k-points that were run, and counts the dopant's own bands. It's negative where they overlap, and isn't given where the carriers are clearly free or a band is partly filled. "], "members": [{"member": "4% of the In sites (4.9×10²⁰ cm⁻³)", "note": "In TASK its own states pin the Fermi level, so its carriers are a rough estimate, which is very sensitive to its bonds and the k-mesh. In LAK it mixes so much with the band that its mass is rough."}, {"member": "6.25% of the In sites (7.7×10²⁰ cm⁻³)", "note": "In TASK its own states pin the Fermi level, so its carriers are a rough estimate, which is very sensitive to its bonds and the k-mesh. In LAK its free carriers couldn't be counted reliably."}, {"member": "11.1% of the In sites (1.4×10²¹ cm⁻³)", "note": "In HSE06, r²SCAN, TASK and LAK it has a moment. In TASK its own states pin the Fermi level, so its carriers are a rough estimate, which is very sensitive to its bonds and the k-mesh. In r²SCAN and LAK its carriers are neither clearly free nor clearly bound. In HSE06 a band edge isn't well defined.", "HSE06": 0.168}, {"member": "25% of the In sites (3.1×10²¹ cm⁻³)", "note": "In HSE06, r²SCAN, TASK and LAK it has a moment. In r²SCAN, TASK and LAK its own states pin the Fermi level, so its carriers are a rough estimate, which is very sensitive to its bonds and the k-mesh. In HSE06 other states lie between the host's edges, so the cell's own gap is narrower.", "HSE06": 0.537}]}, {"quantity": "the change in the gap between the host's band edges, at the undoped lattice, in eV", "methods_and_checks": ["Plane-wave PAW calculations in VASP 6.6.1 (our patched build) of ordered supercells with the undoped lattice, on r²SCAN's structures (with rVV10 in a layered host), with no spin–orbit coupling. Our own script unfolds their bands onto the host's. None of these functionals has the carriers' dynamical screening, which narrows a real doped crystal's gap, and only the hybrid has part of their exchange. The gap's narrowing by carriers missed our check: for Si in β-Ga₂O₃ and Zn in GaAs, HSE06 gave only about 12% of that inferred from measurements, and the meta-GGAs about 5%. For 11 isovalent dopants in tetrahedral hosts and In₂O₃, HSE06's change of gap, with the lattice free, always had the measured sign, and a median error of 0.02 eV, or 18% (15 to 34% in the meta-GGAs). It missed our check on the differences between one host's dopants. The array's shape matters. For 147 dopants in two shapes of cell, scaled to one concentration, r²SCAN's change of gap differed by a median of 0.012 eV (28% of it), and for one in ten by over 0.04 eV, or more than its own size. The edges are the host's own, at 0.33 of the way from Γ to Z and at Γ, and each is the mean of any states that the dopant splits, at one k-point of the cell. Its own states, a split-off one or another valley may lie further into the gap."], "members": [{"member": "4% of the In sites (4.9×10²⁰ cm⁻³)", "note": "In TASK its own states pin the Fermi level, so its carriers are a rough estimate, which is very sensitive to its bonds and the k-mesh. In LAK it mixes so much with the band that its mass is rough.", "r²SCAN": 0.012, "TASK": 0.003, "LAK": 0.013}, {"member": "6.25% of the In sites (7.7×10²⁰ cm⁻³)", "note": "In TASK its own states pin the Fermi level, so its carriers are a rough estimate, which is very sensitive to its bonds and the k-mesh. In LAK its free carriers couldn't be counted reliably.", "r²SCAN": 0.017, "TASK": 0.0, "LAK": 0.019}, {"member": "11.1% of the In sites (1.4×10²¹ cm⁻³)", "note": "In HSE06, r²SCAN, TASK and LAK it has a moment. In TASK its own states pin the Fermi level, so its carriers are a rough estimate, which is very sensitive to its bonds and the k-mesh. In r²SCAN and LAK its carriers are neither clearly free nor clearly bound. In HSE06 a band edge isn't well defined.", "r²SCAN": 0.081, "TASK": 0.093, "LAK": 0.087}, {"member": "25% of the In sites (3.1×10²¹ cm⁻³)", "note": "In HSE06, r²SCAN, TASK and LAK it has a moment. In r²SCAN, TASK and LAK its own states pin the Fermi level, so its carriers are a rough estimate, which is very sensitive to its bonds and the k-mesh. In HSE06 other states lie between the host's edges, so the cell's own gap is narrower.", "HSE06": 0.289, "r²SCAN": 0.215, "TASK": 0.222, "LAK": 0.216}], "agreement": {"margin": 0.01, "all methods": {"on_each_member's_sign": {"agree": 2, "disagree": 0, "too_close_to_tell": 2}, "on_each_pair's_order": {"agree": 5, "disagree": 0, "too_close_to_tell": 1}}, "TASK against r²SCAN": {"on_each_member's_sign": {"agree": 2, "disagree": 0, "too_close_to_tell": 2}, "on_each_pair's_order": {"agree": 5, "disagree": 0, "too_close_to_tell": 1}, "mean_difference": -0.00175, "mean_absolute_difference_as_percent_of_the_mean_size": 13.8, "mean_absolute_difference_in_changes_between_members_as_percent_of_their_mean_size": 15.3}, "LAK against r²SCAN": {"on_each_member's_sign": {"agree": 4, "disagree": 0}, "on_each_pair's_order": {"agree": 5, "disagree": 0, "too_close_to_tell": 1}, "mean_difference": 0.0025, "mean_absolute_difference_as_percent_of_the_mean_size": 3.1, "mean_absolute_difference_in_changes_between_members_as_percent_of_their_mean_size": 2.4}}}, {"quantity": "the change in the gap once the lattice is free, in eV", "methods_and_checks": ["Plane-wave PAW calculations in VASP 6.6.1 (our patched build) of ordered supercells with the undoped lattice, on r²SCAN's structures (with rVV10 in a layered host), with no spin–orbit coupling. Our own script unfolds their bands onto the host's. None of these functionals has the carriers' dynamical screening, which narrows a real doped crystal's gap, and only the hybrid has part of their exchange. The gap's narrowing by carriers missed our check: for Si in β-Ga₂O₃ and Zn in GaAs, HSE06 gave only about 12% of that inferred from measurements, and the meta-GGAs about 5%. For 11 isovalent dopants in tetrahedral hosts and In₂O₃, HSE06's change of gap, with the lattice free, always had the measured sign, and a median error of 0.02 eV, or 18% (15 to 34% in the meta-GGAs). It missed our check on the differences between one host's dopants. The array's shape matters. For 147 dopants in two shapes of cell, scaled to one concentration, r²SCAN's change of gap differed by a median of 0.012 eV (28% of it), and for one in ten by over 0.04 eV, or more than its own size. The edges are the host's own, at 0.33 of the way from Γ to Z and at Γ, and each is the mean of any states that the dopant splits, at one k-point of the cell. Its own states, a split-off one or another valley may lie further into the gap. To that is added the undoped host's change of gap, in r²SCAN, under the strain that would free the doped cell."], "members": [{"member": "4% of the In sites (4.9×10²⁰ cm⁻³)", "note": "In TASK its own states pin the Fermi level, so its carriers are a rough estimate, which is very sensitive to its bonds and the k-mesh. In LAK it mixes so much with the band that its mass is rough.", "r²SCAN": 0.012, "TASK": 0.004, "LAK": 0.014}, {"member": "6.25% of the In sites (7.7×10²⁰ cm⁻³)", "note": "In TASK its own states pin the Fermi level, so its carriers are a rough estimate, which is very sensitive to its bonds and the k-mesh. In LAK its free carriers couldn't be counted reliably.", "r²SCAN": 0.019, "TASK": 0.002, "LAK": 0.021}, {"member": "11.1% of the In sites (1.4×10²¹ cm⁻³)", "note": "In HSE06, r²SCAN, TASK and LAK it has a moment. In TASK its own states pin the Fermi level, so its carriers are a rough estimate, which is very sensitive to its bonds and the k-mesh. In r²SCAN and LAK its carriers are neither clearly free nor clearly bound. In HSE06 a band edge isn't well defined.", "r²SCAN": 0.097, "TASK": 0.109, "LAK": 0.103}, {"member": "25% of the In sites (3.1×10²¹ cm⁻³)", "note": "In HSE06, r²SCAN, TASK and LAK it has a moment. In r²SCAN, TASK and LAK its own states pin the Fermi level, so its carriers are a rough estimate, which is very sensitive to its bonds and the k-mesh. In HSE06 other states lie between the host's edges, so the cell's own gap is narrower.", "HSE06": 0.332, "r²SCAN": 0.257, "TASK": 0.265, "LAK": 0.258}], "agreement": {"margin": 0.01, "all methods": {"on_each_member's_sign": {"agree": 2, "disagree": 0, "too_close_to_tell": 2}, "on_each_pair's_order": {"agree": 5, "disagree": 0, "too_close_to_tell": 1}}, "TASK against r²SCAN": {"on_each_member's_sign": {"agree": 2, "disagree": 0, "too_close_to_tell": 2}, "on_each_pair's_order": {"agree": 5, "disagree": 0, "too_close_to_tell": 1}, "mean_difference": -0.00125, "mean_absolute_difference_as_percent_of_the_mean_size": 11.7, "mean_absolute_difference_in_changes_between_members_as_percent_of_their_mean_size": 12.7}, "LAK against r²SCAN": {"on_each_member's_sign": {"agree": 4, "disagree": 0}, "on_each_pair's_order": {"agree": 5, "disagree": 0, "too_close_to_tell": 1}, "mean_difference": 0.00275, "mean_absolute_difference_as_percent_of_the_mean_size": 2.9, "mean_absolute_difference_in_changes_between_members_as_percent_of_their_mean_size": 1.8}}}, {"quantity": "the Fermi level's depth into the conduction band, in eV", "methods_and_checks": ["Plane-wave PAW calculations in VASP 6.6.1 (our patched build) of ordered supercells with the undoped lattice, on r²SCAN's structures (with rVV10 in a layered host), with no spin–orbit coupling. Our own script unfolds their bands onto the host's. The rise of the absorption edge, or of the Fermi level over the valence edge, missed our check: for 10 donors in oxides and GaN, HSE06's was always above the measured one, by a median of 0.24 eV, or 82%, and the meta-GGAs' by 0.23 to 0.29 eV. It had the right order in 39 of the 41 pairs of one lab's samples that differ by over 0.05 eV. Between two shapes of cell, for 120 donors and acceptors in r²SCAN, the dopant's effect on the Fermi level differed by a median of 0.006 eV (2% of its depth), and for one in ten by over 0.04 eV (9%). Its effect on the mass differed by under 4% of the mass for nine in ten."], "members": [{"member": "4% of the In sites (4.9×10²⁰ cm⁻³)", "note": "In TASK its own states pin the Fermi level, so its carriers are a rough estimate, which is very sensitive to its bonds and the k-mesh. In LAK it mixes so much with the band that its mass is rough.", "r²SCAN": 0.735, "TASK": 0.646, "LAK": 0.7}, {"member": "6.25% of the In sites (7.7×10²⁰ cm⁻³)", "note": "In TASK its own states pin the Fermi level, so its carriers are a rough estimate, which is very sensitive to its bonds and the k-mesh. In LAK its free carriers couldn't be counted reliably.", "TASK": 0.758}, {"member": "11.1% of the In sites (1.4×10²¹ cm⁻³)", "note": "In HSE06, r²SCAN, TASK and LAK it has a moment. In TASK its own states pin the Fermi level, so its carriers are a rough estimate, which is very sensitive to its bonds and the k-mesh. In r²SCAN and LAK its carriers are neither clearly free nor clearly bound. In HSE06 a band edge isn't well defined.", "TASK": 0.539}, {"member": "25% of the In sites (3.1×10²¹ cm⁻³)", "note": "In HSE06, r²SCAN, TASK and LAK it has a moment. In r²SCAN, TASK and LAK its own states pin the Fermi level, so its carriers are a rough estimate, which is very sensitive to its bonds and the k-mesh. In HSE06 other states lie between the host's edges, so the cell's own gap is narrower.", "r²SCAN": 0.748, "TASK": 0.377, "LAK": 0.603}], "agreement": {"margin": 0.03, "all methods": {"on_each_member's_sign": {"agree": 2, "disagree": 0}, "on_each_pair's_order": {"agree": 0, "disagree": 0, "too_close_to_tell": 1}}, "r²SCAN against TASK": {"on_each_member's_sign": {"agree": 2, "disagree": 0}, "on_each_pair's_order": {"agree": 0, "disagree": 0, "too_close_to_tell": 1}, "mean_difference": 0.23, "mean_absolute_difference_as_percent_of_the_mean_size": 45.0, "mean_absolute_difference_in_changes_between_members_as_percent_of_their_mean_size": 104.8}, "LAK against TASK": {"on_each_member's_sign": {"agree": 2, "disagree": 0}, "on_each_pair's_order": {"agree": 1, "disagree": 0}, "mean_difference": 0.14, "mean_absolute_difference_as_percent_of_the_mean_size": 27.4, "mean_absolute_difference_in_changes_between_members_as_percent_of_their_mean_size": 63.9}}}, {"quantity": "the rise of the vertical absorption edge with electrons, at the undoped lattice, in eV", "methods_and_checks": ["Plane-wave PAW calculations in VASP 6.6.1 (our patched build) of ordered supercells with the undoped lattice, on r²SCAN's structures (with rVV10 in a layered host), with no spin–orbit coupling. Our own script unfolds their bands onto the host's. None of these functionals has the carriers' dynamical screening, which narrows a real doped crystal's gap, and only the hybrid has part of their exchange. The rise of the absorption edge, or of the Fermi level over the valence edge, missed our check: for 10 donors in oxides and GaN, HSE06's was always above the measured one, by a median of 0.24 eV, or 82%, and the meta-GGAs' by 0.23 to 0.29 eV. It had the right order in 39 of the 41 pairs of one lab's samples that differ by over 0.05 eV."], "members": [{"member": "4% of the In sites (4.9×10²⁰ cm⁻³)", "note": "In TASK its own states pin the Fermi level, so its carriers are a rough estimate, which is very sensitive to its bonds and the k-mesh. In LAK it mixes so much with the band that its mass is rough.", "r²SCAN": 0.749, "TASK": 0.651, "LAK": 0.715}, {"member": "6.25% of the In sites (7.7×10²⁰ cm⁻³)", "note": "In TASK its own states pin the Fermi level, so its carriers are a rough estimate, which is very sensitive to its bonds and the k-mesh. In LAK its free carriers couldn't be counted reliably.", "TASK": 0.76}, {"member": "11.1% of the In sites (1.4×10²¹ cm⁻³)", "note": "In HSE06, r²SCAN, TASK and LAK it has a moment. In TASK its own states pin the Fermi level, so its carriers are a rough estimate, which is very sensitive to its bonds and the k-mesh. In r²SCAN and LAK its carriers are neither clearly free nor clearly bound. In HSE06 a band edge isn't well defined.", "TASK": 0.634}, {"member": "25% of the In sites (3.1×10²¹ cm⁻³)", "note": "In HSE06, r²SCAN, TASK and LAK it has a moment. In r²SCAN, TASK and LAK its own states pin the Fermi level, so its carriers are a rough estimate, which is very sensitive to its bonds and the k-mesh. In HSE06 other states lie between the host's edges, so the cell's own gap is narrower.", "r²SCAN": 0.965, "TASK": 0.6, "LAK": 0.82}], "agreement": {"margin": 0.03, "all methods": {"on_each_member's_sign": {"agree": 2, "disagree": 0}, "on_each_pair's_order": {"agree": 0, "disagree": 1}}, "r²SCAN against TASK": {"on_each_member's_sign": {"agree": 2, "disagree": 0}, "on_each_pair's_order": {"agree": 0, "disagree": 1}, "mean_difference": 0.231, "mean_absolute_difference_as_percent_of_the_mean_size": 37.0, "mean_absolute_difference_in_changes_between_members_as_percent_of_their_mean_size": 523.5}, "LAK against TASK": {"on_each_member's_sign": {"agree": 2, "disagree": 0}, "on_each_pair's_order": {"agree": 0, "disagree": 1}, "mean_difference": 0.142, "mean_absolute_difference_as_percent_of_the_mean_size": 22.7, "mean_absolute_difference_in_changes_between_members_as_percent_of_their_mean_size": 305.9}}}, {"quantity": "the lattice's mean linear strain over the dopants' density, in Å³", "methods_and_checks": [{"for": ["4% of the In sites (4.9×10²⁰ cm⁻³)", "6.25% of the In sites (7.7×10²⁰ cm⁻³)"], "about": "r²SCAN in VASP 6.6.1 (our patched build): the stress of an ordered supercell, relaxed at the undoped lattice, over the host's stiffness. Against measured lattices, for 17 dopants in Si, Ge, diamond, GaAs, GaSb and two oxides, the median error in the strain over the dopants' density was 0.25 Å³, or 9%, with every sign right, which passed our check. In those oxides, Nb's in SrTiO₃ was 1% too large, and Sn's in In₂O₃ 37% too small. It has no layered host."}, {"for": ["11.1% of the In sites (1.4×10²¹ cm⁻³)", "25% of the In sites (3.1×10²¹ cm⁻³)"], "about": "r²SCAN in VASP 6.6.1 (our patched build): the stress of an ordered supercell, relaxed at the undoped lattice, over the host's stiffness. Against measured lattices, for 17 dopants in Si, Ge, diamond, GaAs, GaSb and two oxides, the median error in the strain over the dopants' density was 0.25 Å³, or 9%, with every sign right, which passed our check. In those oxides, Nb's in SrTiO₃ was 1% too large, and Sn's in In₂O₃ 37% too small. It has no layered host. "}], "members": [{"member": "4% of the In sites (4.9×10²⁰ cm⁻³)", "note": "In TASK its own states pin the Fermi level, so its carriers are a rough estimate, which is very sensitive to its bonds and the k-mesh. In LAK it mixes so much with the band that its mass is rough.", "r²SCAN": -0.55}, {"member": "6.25% of the In sites (7.7×10²⁰ cm⁻³)", "note": "In TASK its own states pin the Fermi level, so its carriers are a rough estimate, which is very sensitive to its bonds and the k-mesh. In LAK its free carriers couldn't be counted reliably.", "r²SCAN": -0.61}, {"member": "11.1% of the In sites (1.4×10²¹ cm⁻³)", "note": "In HSE06, r²SCAN, TASK and LAK it has a moment. In TASK its own states pin the Fermi level, so its carriers are a rough estimate, which is very sensitive to its bonds and the k-mesh. In r²SCAN and LAK its carriers are neither clearly free nor clearly bound. In HSE06 a band edge isn't well defined.", "r²SCAN": -1.21}, {"member": "25% of the In sites (3.1×10²¹ cm⁻³)", "note": "In HSE06, r²SCAN, TASK and LAK it has a moment. In r²SCAN, TASK and LAK its own states pin the Fermi level, so its carriers are a rough estimate, which is very sensitive to its bonds and the k-mesh. In HSE06 other states lie between the host's edges, so the cell's own gap is narrower.", "r²SCAN": -1.33}]}]}